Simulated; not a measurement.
{"formula": "LaSbS2Br2", "space_group": "P2_1/c", "property": "relaxed structure and ground state", "method": {"name": "optB88-vdW", "program": "VASP 6.6.1", "in_general": "The crystal is relaxed with density functional theory in VASP, a plane-wave PAW code, using optB88-vdW, a nonlocal van der Waals functional, with spin. DFT starts from a learned potential's guess (PET-MAD or PET-OMat) where that lies near the starting structure, and from the starting structure too where the guess goes far. A few collinear magnetic orders are tried wherever a moment survives, and the relaxation keeps the starting symmetry unless such an order lowers it. All this is at 0 K, for perfectly ordered crystals, without zero-point energy, spin–orbit coupling or a Hubbard U. VASP gives the energies, forces and stresses, and our own optimiser moves the atoms and the cell, with the stress corrected for the finite cutoff."}, "values": {"volume_Å3_per_atom": 28.43, "density_g_per_cm3": 4.72, "formation_energy_eV_per_atom": -1.413, "band_gap_eV": 2.04, "least_direct_gap_eV": 2.09, "magnetic_order": "none"}, "structure": {"cell": {"a": 8.813, "b": 9.269, "c": 17.256, "beta": 104.48}, "sites": [["La", "4e", 0.1119, 0.1297, 0.2352], ["La", "4e", 0.3776, 0.6218, 0.2568], ["Sb", "4e", 0.2277, 0.6543, 0.9465], ["Sb", "4e", 0.2339, 0.0469, 0.9591], ["S", "4e", 0.0263, 0.6515, 0.4488], ["S", "4e", 0.1611, 0.6707, 0.8005], ["S", "4e", 0.1647, 0.072, 0.8124], ["S", "4e", 0.4278, 0.6496, 0.4475], ["Br", "4e", 0.0526, 0.6146, 0.1251], ["Br", "4e", 0.3372, 0.5685, 0.6566], ["Br", "4e", 0.3416, 0.1811, 0.6644], ["Br", "4e", 0.4231, 0.1188, 0.3694]], "relaxed_in": "optB88-vdW", "starting_structure": "a measured one from the Crystallography Open Database", "before_relaxation": {"space_group": "P2_1/c", "cell": {"a": 8.785, "b": 9.236, "c": 17.372, "beta": 104.09}, "sites": [["La", "4e", 0.1139, 0.1351, 0.2366], ["La", "4e", 0.3776, 0.6301, 0.2555], ["Sb", "4e", 0.2269, 0.6602, 0.946], ["Sb", "4e", 0.2304, 0.0446, 0.9536], ["S", "4e", 0.027, 0.6493, 0.4481], ["S", "4e", 0.1606, 0.666, 0.804], ["S", "4e", 0.1632, 0.0655, 0.8117], ["S", "4e", 0.4266, 0.6484, 0.448], ["Br", "4e", 0.0549, 0.6247, 0.1274], ["Br", "4e", 0.3385, 0.5607, 0.6593], ["Br", "4e", 0.3421, 0.1756, 0.6652], ["Br", "4e", 0.4224, 0.1276, 0.3679]]}}, "measured": ["Measured at an unlisted temperature: a = 8.785 Å, b = 9.236 Å, c = 17.372 Å and β = 104.09° (Gout et al., Journal of Solid State Chemistry 158, 218, 2001; COD 1526152). The relaxed volume is 0.2% smaller. In the measured cell, the relaxed fractional coordinates put every atom within 0.11 Å of its measured place."], "notes_on_the_results": {"notes": ["Relaxed LaSbS₂Br₂: space group P2_1/c, 48 atoms in the primitive cell, 28.43 Å³ per atom, 4.72 g/cm³", "Neighbours: La1 has 5 S at 2.97 to 3.11 Å and 4 Br at 3.11 to 3.24 Å. La2 has 3 S (1 at 2.93, 1 at 2.94 and 1 at 3.22 Å) and 6 Br at 3.10 to 3.32 Å [LaS₃Br₆ tricapped trigonal prism]. Sb1 has 3 S (1 at 2.45 and 2 at 2.53 Å) [SbS₃ trigonal pyramid]. Sb2 has 5 S (3 at 2.46 to 2.57 and 2 at 3.16 to 3.25 Å) and 1 Br at 3.47 Å [SbS₃ trigonal pyramid; 2 more Br at 4.01 to 4.06 Å]. S1 has 3 Sb (1 at 2.53, 1 at 2.57 and 1 at 3.25 Å, the nearest two 91° apart) and 1 La at 3.11 Å. S2 and S3 have 1 Sb at 2.45 to 2.46 Å and 3 La at 2.93 to 3.05 Å. S4 has 3 Sb (1 at 2.53, 1 at 2.54 and 1 at 3.16 Å, the nearest two 92° apart) and 1 La at 3.22 Å. Br1 and Br4 have 2 La at 3.11 to 3.18 Å (87 to 91° apart). Br2 has 3 La (1 at 3.13, 1 at 3.24 and 1 at 3.32 Å) and 1 Sb at 3.47 Å. Br3 has 3 La (1 at 3.10, 1 at 3.15 and 1 at 3.20 Å). The shortest Sb–Sb distance is 3.64 Å.", "Formation energy: −1.413 eV per atom, from double hcp La (space group P6_3/mmc), rhombohedral Sb (space group R-3m), orthorhombic S₈ (space group Fddd) and solid Br₂ (space group Cmce).", "Magnetism: no moments survive from a start with parallel spins.", "Band gap (optB88-vdW): 2.04 eV, indirect, from a point near k = (0.5, 0.25, 0) to a point near k = (0.24, 0, −0.54). At their nearest, the two edges' k-points lie 0.28 Å⁻¹ apart. The least direct gap is 2.09 eV, at a point near k = (0.39, 0.08, −0.61). Here k is in the reciprocal axes of the conventional cell."]}, "run_times": {"this_calculation": ["The learned potential PET-MAD, first guess at the structure, which DFT may not use (48 atoms): 16 s on 4 vCPUs (AMD EPYC).", "VASP, optB88-vdW single point (48 atoms, 4 k-points, spin-polarised, light settings): 13 min on 32 vCPUs (Intel Xeon).", "The learned potential PET-OMat, finite-difference Hessian to precondition DFT's relaxation, 2 runs (48 atoms): 13 s each on 4 vCPUs (Intel Xeon).", "VASP, optB88-vdW relaxation, 2 runs (48 atoms): 56 min (4 k-points, 7 steps) and 1.7 h (24 k-points, 3 steps) on 32 vCPUs (Intel Xeon).", "VASP, optB88-vdW single point with band energies (48 atoms, 12 k-points, bands at 75 k-points): 5.1 h on 32 vCPUs (AMD EPYC).", "Together these used 255 vCPU-hours."]}}